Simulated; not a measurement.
{"formula": "CdZnSe2", "space_group": "P-4m2", "property": "surface energy and band edges", "of": {"face": "(1 1 2)", "termination": "Se, with CdZn at 0.10 Å beneath it as cut"}, "method": {"name": "r²SCAN+rVV10 on a slab, with HSE06 for the band edges that are marked so", "program": "dft", "known_error": "In our tests on ten faces, ionisation energies were on average 0.4 eV off in HSE06 and 0.8 in r²SCAN, and up to 1.1 and 1.7 too low (MgO), and seven faces' affinities 0.3 and 0.4 eV off on average, and up to 0.9 and 1.2; the surface energy is untested."}, "notes": ["The cut breaks 4.1 Cd–Se (2.63 Å) and 4.1 Zn–Se (2.46 Å) bonds per nm², for the two new faces together.", "The slab is bare and stoichiometric. A learned potential (PET-OMat) chose its cut and starting positions, from which r²SCAN+rVV10 relaxed it, with its middle held. A reconstruction may have been missed.", "The remaining notes are on the crystal's structure and ground state.", "The gap in r²SCAN+rVV10 is typically 20 to 30% too narrow, by our tests."], "values": {"surface_energy_J_per_m2": 0.49, "ionisation_energy_eV": 5.88, "electron_affinity_eV": 4.59, "ionisation_energy_hse06_eV": 6.19, "electron_affinity_hse06_eV": 4.35, "gap_at_face_eV": 1.3, "tensile_surface_stress_averaged_over_directions_N_per_m": 0.4, "outer_atoms_move_out_from_slab_middle_A": {"Se": 0.18}}, "structure": {"cell": {"a": 4.125, "c": 5.937}, "sites": [["Cd", "1a", 0, 0, 0], ["Zn", "1c", 0.5, 0.5, 0.5], ["Se", "2g", 0, 0.5, 0.2739]], "relaxed_in": "r²SCAN+rVV10", "starting_structure": "a calculated one from the Materials Project", "slab": {"atoms": 40, "thickness_A": 20.8, "surface_cell": {"a": 5.83, "b": 8.32, "gamma": 90.0}}}, "ground_state": {"method": "r²SCAN+rVV10", "program": "dft", "energy_above_hull_meV_per_atom": 14, "magnetic_order": "none"}, "notes_on_the_results": {"notes": ["The remaining notes are on the crystal's structure and ground state.", "Another structure of this formula, one built by analogy in space group I-42d, lies 10 meV per atom below the crystal."]}, "run_times": {"this_property": ["The learned potential PET-OMat, first guess at the structure, which DFT may not use (4 atoms): 8 s on 4 vCPUs (AMD EPYC).", "The learned potential PET-OMat, screening and relaxations of candidate slabs, 3 runs (at most 128 atoms): from 21 s (1 face) to 94 s (12 faces) on 16 vCPUs, summing to 2.5 min.", "r²SCAN+rVV10 relaxation in a fixed cell, 8 runs (cell with vacuum): from 50 s (16 atoms, 12 k-points, 3 steps) to 6.5 min (40 atoms, 6 k-points, 4 steps) on 16 vCPUs, summing to 19 min.", "r²SCAN+rVV10 single point, 6 runs (cell with vacuum): from 58 s (24 atoms, 20 k-points) to 2.1 min (40 atoms, 12 k-points) on 16 vCPUs (Intel Xeon), summing to 8.4 min.", "r²SCAN+rVV10 single point, 10 runs: from 14 s (4 atoms, 120 k-points) to 2.5 min (28 atoms, 6 k-points, cell with vacuum) on 4 vCPUs (Intel Xeon), summing to 12 min.", "r²SCAN+rVV10 single point with band energies, 4 runs (cell with vacuum): from 2.4 min (32 atoms, 16 k-points, bands at 17 k-points) to 9.0 min (40 atoms, 12 k-points, bands at 22 k-points) on 16 vCPUs, summing to 17 min.", "r²SCAN+rVV10 single point with band energies, 2 runs (4 atoms, bands at 1 k-point): 11 s (64 k-points) and 22 s (245 k-points) on 4 vCPUs (Intel Xeon).", "HSE06 single point, 5 runs: from 55 s (4 atoms, 245 k-points) to 19 min (28 atoms, 6 k-points, cell with vacuum) on 16 vCPUs, summing to 33 min.", "Together these used 22 vCPU-hours.", "These runs were for 4 cuts of its faces together."]}}